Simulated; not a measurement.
{"formula": "BaPt(PO4)2", "space_group": "C2/m", "property": "Seebeck coefficient against doping and temperature", "of": {"carriers": "holes"}, "method": {"name": "Boltzmann equation at a constant relaxation time, on HSE06's bands with spin–orbit coupling, as our own script fitted them to its levels and r²SCAN's", "program": "The DFT code and BoltzTraP2 26.3.1", "known_error": "In our only tests with gaps over 1 eV in r²SCAN, on three oxides and TiCoSb, whose gaps reach 2.2 eV, it fell short of all 14 measured coefficients, typically by a third."}, "notes": ["BoltzTraP2 interpolated the bands from 257 k-points that symmetry leaves distinct, and misses further points near the edges by about 1 meV.", "Each mass is that of one parabolic band with as many holes and the same conductivity or Seebeck coefficient.", "While one sign of carrier conducts, the coefficient depends on how the relaxation time changes with energy, and not on its length. The second set of values has scattering in proportion to the density of states, which in doped crystals missed measurements by more, nearly always falling short, and sometimes had the wrong sign.", "The highest power factor is sought among the dopings of 10¹⁷ to 10²¹ per cm³ that give the coefficient the carriers' own sign, and leave the Fermi level within 0.5 eV of the gap.", "Doping only moves the Fermi level in the static crystal's bands, which is crude at 10²¹ per cm³. Phonon drag and polarons are left out, and whether the crystal can be so doped or so heated isn't calculated.", "The remaining notes are on the crystal's structure and ground state.", "In our tests on compounds of Rh, Ir, Pd, Pt or Au with oxygen or a halogen, the gap in r²SCAN was typically 30 to 50% narrower than HSE06's, which may itself be too wide."], "caution": "Some of these results are doubtful; see the notes after them.", "structure": {"cell": {"a": 8, "b": 5.206, "c": 7.832, "beta": 95.35}, "sites": [["Ba", "2a", 0, 0, 0], ["Pt", "2c", 0, 0, 0.5], ["P", "4i", 0.3742, 0, 0.6984], ["O", "4i", 0.2476, 0, 0.5405], ["O", "4i", 0.3147, 0, 0.8761], ["O", "8j", 0.0109, 0.2572, 0.311]], "relaxed_in": "r²SCAN", "starting_structure": "a calculated one, made by putting other elements into a structure from the Materials Project or the Crystallography Open Database and relaxing it with the learned potential PET-OMat"}, "values": {"net_doping_per_cm3": [1e+18, 1e+19, 1e+20, 1e+21], "seebeck_coefficient_microvolt_per_K": {"300 K": [679, 480, 282, 92], "600 K": [741, 542, 344, 150], "900 K": [773, 575, 377, 179]}, "seebeck_coefficient_with_scattering_by_density_of_states_microvolt_per_K": {"300 K": [672, 474, 275, 72], "600 K": [714, 516, 317, 113], "900 K": [746, 547, 348, 150]}, "seebeck_coefficient_by_axis_microvolt_per_K": {"best conducting": {"300 K": [674, 475, 276, 82], "600 K": [727, 529, 330, 133], "900 K": [759, 561, 362, 164]}, "second": {"300 K": [684, 486, 288, 97], "600 K": [746, 547, 349, 153], "900 K": [777, 579, 381, 182]}, "third": {"300 K": [879, 682, 503, 401], "600 K": [932, 734, 532, 295], "900 K": [877, 678, 477, 258]}}, "conductivity_over_relaxation_time_1e18_per_ohm_m_s": {"300 K": [0.0075, 0.075, 0.75, 7.4], "600 K": [0.0069, 0.069, 0.69, 6.5], "900 K": [0.0059, 0.059, 0.58, 5.4]}, "conductivity_over_relaxation_time_by_axis_1e18_per_ohm_m_s": {"best conducting": {"300 K": [0.013, 0.13, 1.3, 12], "600 K": [0.011, 0.11, 1.1, 9.9], "900 K": [0.009, 0.09, 0.89, 7.8]}, "second": {"300 K": [0.0092, 0.092, 0.93, 9.6], "600 K": [0.0089, 0.089, 0.89, 8.5], "900 K": [0.0077, 0.077, 0.77, 7.1]}, "third": {"300 K": [8.4e-05, 0.00085, 0.0088, 0.22], "600 K": [0.00056, 0.0057, 0.059, 0.94], "900 K": [0.00095, 0.0095, 0.097, 1.2]}}, "fermi_level_below_the_valence_band_top_eV": {"300 K": [-0.15, -0.09, -0.03, 0.07], "600 K": [-0.34, -0.22, -0.1, 0.05], "900 K": [-0.56, -0.38, -0.2, 0.0]}, "conductivity_mass_in_electron_masses": {"300 K": [3.8, 3.8, 3.8, 3.8], "600 K": [4.1, 4.1, 4.1, 4.4], "900 K": [4.8, 4.8, 4.8, 5.2]}, "seebeck_mass_in_electron_masses": {"300 K": [4.2, 4.2, 4.1, 3.3], "600 K": [3.4, 3.4, 3.4, 3.0], "900 K": [2.9, 2.9, 2.9, 2.7]}, "highest_power_factor_over_relaxation_time_1e10_W_per_m_K2_s": {"300 K": 8.0, "600 K": 15, "900 K": 17}, "doping_at_that_power_factor_per_cm3": {"300 K": 4e+20, "600 K": 7e+20, "900 K": 9e+20}, "seebeck_coefficient_at_that_power_factor_microvolt_per_K": {"300 K": 167, "600 K": 175, "900 K": 186}, "gap_of_these_bands_eV": 3.53}, "ground_state": {"method": "r²SCAN", "program": "dft", "energy_above_hull_meV_per_atom": 0, "magnetic_order": "none"}, "notes_on_the_results": {"notes": ["The bands are r²SCAN's, corrected by a fit to HSE06's own levels at 50 k-points. Near the edges the fit misses a point that is left out of it by about 1 meV, on average.", "The bands have a gap of 3.53 eV, against a gap of 2.15 eV in r²SCAN with spin–orbit coupling.", "Within 0.3 eV of their top, the valence bands have maxima at the zone-boundary point k = (1, 0, −0.5) (one valley) and at the zone-boundary point k = (0.5, 0.5, −0.5) (one valley, 0.16 eV lower). Here k is in the reciprocal axes of the conventional cell. Valleys with a barrier of under 15 meV between them count as one.", "The values without an axis are for grains of all orientations side by side. In so low a symmetry the axes are the conductivity's principal ones, which are found anew at each doping and temperature. It can conduct under 5% as well along the third as it does at best, so the coefficient there is of little use."]}, "run_times": {"this_property": ["r²SCAN+SOC single point with band energies, 5 runs (12 atoms, 64 k-points): from 9 s (bands at 12 k-points) to 48 s (bands at 102 k-points) on 16 vCPUs (Intel Xeon), summing to 2.5 min.", "Gaussian-process model of a hybrid's correction to the bands, 3 runs: 1 s each on 4 vCPUs (AMD EPYC), summing to 3 s.", "HSE06+SOC single point with band energies, 2 runs (12 atoms, 30 k-points, light settings): 1.9 min (bands at 21 k-points) and 2.5 min (bands at 17 k-points) on 16 vCPUs (Intel Xeon).", "BoltzTraP2, band interpolation and Boltzmann transport (12 atoms, 5 bands, 257 irreducible k-points): 4 s on 4 vCPUs (AMD EPYC).", "BoltzTraP2, band interpolation and search for valleys (12 atoms, 5 bands, 257 irreducible k-points): 3 s on 4 vCPUs (AMD EPYC).", "Together these used 1.9 vCPU-hours."]}}